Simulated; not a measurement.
{"formula": "La6PS5", "space_group": "C2/m", "property": "surface energy and work function", "of": {"face": "(0 1 0)", "termination": "La2S2, with La2PS at 2.08 Å beneath it as cut"}, "method": {"name": "r²SCAN+rVV10 on a slab", "program": "dft", "known_error": "In our r²SCAN tests, work functions were 0.2 eV too low on average and up to 0.7 (37 faces of 16 crystals), and five elements' mean surface energies within 21% of measurement; compounds' are untested."}, "notes": ["The surface stress is rough: in our test on one face of a metal, it went from 0.8 to 1.9 N/m with the mesh and the thickness.", "The cut breaks 16.3 La–S (2.95 to 2.97 Å) bonds per nm², for the two new faces together.", "The slab is bare and stoichiometric. A learned potential (PET-OMat) chose its cut and starting positions, from which r²SCAN+rVV10 relaxed it. A reconstruction may have been missed, and no other thickness was tried."], "values": {"surface_energy_J_per_m2": 1.19, "work_function_eV": 2.1, "tensile_surface_stress_averaged_over_directions_N_per_m": 1.0, "outer_atoms_move_out_from_slab_middle_A": {"La": -0.17, "S": 0.0}}, "structure": {"cell": {"a": 7.223, "b": 12.511, "c": 7.223, "beta": 109.47}, "sites": [["La", "4i", 0.2483, 0, 0.7524], ["La", "8j", 0.248, 0.1651, 0.2479], ["P", "2a", 0, 0, 0], ["S", "2d", 0, 0.5, 0.5], ["S", "4g", 0, 0.3331, 0], ["S", "4h", 0, 0.1668, 0.5]], "relaxed_in": "r²SCAN+rVV10", "starting_structure": "a calculated one from the Alexandria database", "slab": {"atoms": 24, "thickness_A": 12.5, "surface_cell": {"a": 7.22, "b": 7.22, "gamma": 70.5}}}, "ground_state": {"method": "r²SCAN+rVV10", "program": "dft", "energy_above_hull_meV_per_atom": 0, "magnetic_order": "none"}, "run_times": {"this_property": ["The learned potential PET-OMat, first guess at the structure, which DFT may not use (12 atoms): 13 s on 4 vCPUs (AMD EPYC).", "The learned potential PET-OMat, screening and relaxations of candidate slabs, 3 runs (at most 112 atoms): from 27 s (1 face) to 4.0 min (17 faces) on 16 vCPUs, summing to 4.9 min.", "r²SCAN+rVV10 relaxation in a fixed cell, 3 runs (cell with vacuum): from 37 s (24 atoms, 25 k-points, 6 steps) to 2.0 min (48 atoms, 16 k-points, 5 steps) on 16 vCPUs (Intel Xeon), summing to 3.4 min.", "r²SCAN+rVV10 single point, 6 runs: from 53 s (12 atoms, 704 k-points) to 96 s (12 atoms, 770 k-points) on 16 vCPUs (Intel Xeon), summing to 7.4 min.", "Together these used 4.2 vCPU-hours.", "These runs were for 3 cuts of its faces together."]}}